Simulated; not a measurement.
{"formula": "Ba2ZnWO6", "space_group": "Fm-3m", "property": "relaxed structure and ground state", "method": {"name": "HSEsol", "program": "dft", "in_general": "The crystal is relaxed with density functional theory in a plane-wave PAW code, using HSEsol, a hybrid of PBEsol with a quarter of exact exchange at short range, with spin. DFT starts from a learned potential's guess (PET-MAD or PET-OMat) where that lies near the starting structure, and from the starting structure too where the guess goes far. A few collinear magnetic orders are tried wherever a moment survives, and the relaxation keeps the starting symmetry unless such an order lowers it. All this is at 0 K, for perfectly ordered crystals, without zero-point energy, spin–orbit coupling, a Hubbard U or long-range dispersion forces. Here r²SCAN relaxes each crystal first and searches its magnetic orders. HSEsol then relaxes it again on a coarser k-mesh, and its energy is corrected to the usual mesh by the change that r²SCAN shows between the two. In HSE06, where we tested it, that leaves an error of about 2 meV per atom in an insulator, and up to 20 in a metal. Where both functionals give a crystal no moments and a gap of over 0.15 eV, and r²SCAN shows that the coarser mesh displaces its structure, that is corrected in the same way.", "caveats": ["HSEsol keeps HSE06's screening length, which HSE06's authors chose partly by its agreement with 13 solids' measured band gaps, and this crystal may have been among them."]}, "structure": {"cell": {"a": 8.043}, "sites": [["Ba", "8c", 0.25, 0.25, 0.25], ["Zn", "4a", 0, 0, 0], ["W", "4b", 0.5, 0.5, 0.5], ["O", "24e", 0.2628, 0, 0]], "relaxed_in": "HSEsol", "starting_structure": "a calculated one from the Materials Project", "before_relaxation": {"space_group": "Fm-3m", "cell": {"a": 8.261}, "sites": [["Ba", "8c", 0.25, 0.25, 0.25], ["Zn", "4a", 0, 0, 0], ["W", "4b", 0.5, 0.5, 0.5], ["O", "24e", 0.2623, 0, 0]]}}, "values": {"volume_Å3_per_atom": 13.01, "density_g_per_cm3": 7.91, "formation_energy_eV_per_atom": -2.6, "band_gap_eV": 4.54, "least_direct_gap_eV": 4.65, "magnetic_order": "none"}, "notes_on_the_results": {"notes": ["Relaxed Ba₂ZnWO₆: space group Fm-3m, 10 atoms in the primitive cell, 13.01 Å³ per atom, 7.91 g/cm³", "Neighbours: Ba has 12 O at 2.85 Å [BaO₁₂ cuboctahedron]. Zn has 6 O at 2.11 Å [ZnO₆ octahedron]. W has 6 O at 1.91 Å [WO₆ octahedron]. O has 1 W at 1.91 Å, 1 Zn at 2.11 Å (W–O–Zn 180°) and 4 Ba at 2.85 Å. The shortest Ba–Zn distance is 3.48 Å and Ba–W 3.48 Å.", "Formation energy: −2.600 eV per atom, from bcc Ba (space group Im-3m), hcp Zn (space group P6_3/mmc), bcc W (space group Im-3m) and O₂ molecules.", "Magnetism: no moments.", "r²SCAN had relaxed the crystal to 13.42 Å³ per atom.", "Band gap (HSEsol): 4.54 eV, indirect, from a point near k = (0.44, 0.44, 0) to X. The least direct gap is 4.65 eV, at X. On this structure r²SCAN's gap is 3.48 eV, and its least direct gap is 3.68 eV. Here k is in the reciprocal axes of the conventional cell."]}, "run_times": {"this_calculation": ["r²SCAN single point, 4 runs (10 atoms): from 3 s (3×3×3 k-mesh) to 14 s (4×4×4 k-mesh, spin-polarised) on 4 vCPUs, summing to 28 s.", "r²SCAN relaxation (10 atoms, 4×4×4 k-mesh, 4 steps): 7 s on 4 vCPUs (AMD EPYC).", "HSEsol relaxation (10 atoms, 3×3×3 k-mesh, 4 steps): 31 s on 16 vCPUs (AMD EPYC).", "r²SCAN single point with band energies, 2 runs (10 atoms, 4×4×4 k-mesh): 4 s (bands at 17 k-points) and 6 s (bands at 34 k-points) on 4 vCPUs.", "HSEsol single point with band energies (10 atoms, 4×4×4 k-mesh, bands at 1 k-point): 12 s on 16 vCPUs (AMD EPYC).", "Together these used 14 vCPU-minutes."]}}